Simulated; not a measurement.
{"material": "amorphous SiO₂/largely crystalline HfO₂ with an oxide layer of 50% Mo and 50% Zr", "family": "dipole layers between amorphous silica and largely crystalline hafnia", "design": {"dopant": "Zr", "codopant": "Mo", "share": 50}, "added_cations_1e14_per_cm2": {"Mo": 3.63, "Zr": 3.63}, "method": "Learned potentials made this structure. NEP89 quenched the two films, and PET-MAD relaxed them, and then, with every mass set to 25 u, melted the middle of the stack at 5000 K, held it at 3200 K for 4.5 ps, cooled it to 1400 K in 9 ps and then to 100 K, and relaxed it. r²SCAN at 500 eV (PAW, Γ point, dipole correction) then relaxed it for up to 12 steps, towards 0.12 eV/Å. Atoms tagged 0 stayed where the potentials put them, and those tagged 2 moved as one body. The undoped stacks' and crystalline oxides' values were calculated beforehand in the DFT code, with the same PAW files. A threshold shift is the vacuum step of a blank, which is the same stack with a layer of HfO₂, less this stack's.", "check_against_measurements": "This method missed its check: for six elements, differences between mean shifts were 0.32 V off, where 0.25 was allowed and predicting no change gives 0.44. That supports a large change's direction, and not its size. The other quantities are unchecked. No measured shift was compared for Mo. No measured shift was compared for Zr.", "limits": "There is no silicon channel, gate metal or fixed charge, and the layer was put at the interface by hand. The potentials have no explicit long-range electrostatics. PET-MAD's energies favour large dipoles more than r²SCAN's do, so it probably exaggerates differences between layers. The slab's free faces can set its gap. The melt's height is fixed by an assumed volume for each oxide, which the added thickness mostly repeats.", "note": "This is one small glass. Its step scatters from glass to glass by 0.6 to 1.2 V, depending on the layer, so only the mean of many is a prediction. A state's shares are as the DFT code divides it among the atoms, and another division would give other shares.", "zero_of_the_shifts": "The blank only adds HfO₂ to HfO₂, which should shift nothing, yet its vacuum step lies 0.26 ± 0.05 V from that of the stack with no layer, for an unknown cause. So the zero of these shifts is unsure by about that much, and those from the blank were mostly more negative than the measured ones. This layer's mean shift is negative from the blank and positive from the stack with no layer, so the calculation doesn't show which way it moves a threshold.", "threshold_shift_of_all_cells_V": {"mean": -0.153, "standard_error": 0.071, "cells": 123, "mean_from_the_stack_with_no_layer": 0.115}, "r2SCAN": {"vacuum_step_hafnia_less_silica_eV": -2.662, "slab_gap_eV": 1.734, "highest_filled_state_shares": {"Si": 0.02, "O": 0.97, "Hf": 0.0, "Zr": 0.01, "Mo": 0.0}, "lowest_empty_state_shares": {"Si": 0.0, "O": 0.37, "Hf": 0.04, "Zr": 0.01, "Mo": 0.58}, "threshold_shift_V": 1.182, "largest_force_left_eV_per_angstrom": 0.508, "dopants": {"Mo": {"effective_coordination_number": 4.03, "oxygen_bond_angstrom": 1.796, "share_of_its_oxygens_on_Si": 0.0, "share_of_its_oxygens_on_Hf": 0.74}, "Zr": {"effective_coordination_number": 4.71, "oxygen_bond_angstrom": 2.04, "share_of_its_oxygens_on_Si": 0.33, "share_of_its_oxygens_on_Hf": 0.44}}, "Si_O_Si_bridges": 44, "oxygens_on_one_Si": 8, "O_O_bonds": 0}, "structure_from_the_learned_potentials": {"cell_angstrom": [10.5, 10.5, 30.0], "elements": "Si O Si O O O O O O Si O O Si O O O Si O O O Si O O O Si O O O O O Si O Si Si Si Si Si Si O O O O O Si Si O O O Si O O Si O Si Si O O Si O Si O O O O Si O O O O O Si O O Hf O O O O O O O O Hf Hf O Hf O O Hf O O O O O O O O O Hf Hf Hf Hf Hf Hf Hf O Hf O O O O O Hf Hf Hf Hf O O O Hf O O O Hf O O O Hf O O O O O Hf Hf O O O O Hf O Hf O O O O Zr O Mo O O O O O O O O O O O O O Mo Zr O O Mo Mo Zr O O Zr", "tags": "0010100110000100011111110000010100001110001101101101011001100100011011102112212211121121212121122212121112211112112122112222112222121221121212211111111111111111111111111111", "positions_angstrom": [[4.132, 8.754, 5.988], [2.688, 8.373, 5.286], [10.114, 1.764, 14.05], [7.721, 10.191, 6.349], [0.543, 8.946, 13.716], [3.812, 10.216, 6.596], [1.936, 1.716, 6.107], [3.948, 2.982, 10.217], [3.322, 8.152, 12.776], [5.612, 3.394, 6.7], [0.353, 2.418, 8.196], [10.269, 0.332, 6.702], [8.254, 7.881, 8.524], [9.616, 2.673, 10.375], [8.756, 3.938, 7.959], [3.432, 5.638, 8.406], [9.342, 2.672, 8.79], [1.715, 1.665, 10.62], [4.404, 5.811, 12.13], [7.078, 5.57, 12.847], [4.15, 7.355, 11.64], [6.088, 4.427, 10.765], [9.992, 4.686, 17.136], [1.217, 6.435, 9.986], [0.407, 1.832, 6.658], [3.043, 1.366, 8.376], [9.001, 9.326, 8.506], [4.945, 4.82, 6.277], [0.233, 7.231, 5.608], [2.218, 5.021, 17.078], [9.237, 6.753, 6.046], [3.488, 7.575, 10.141], [8.638, 3.799, 6.332], [2.546, 6.866, 9.031], [3.883, 5.871, 6.851], [1.753, 7.31, 6.134], [0.648, 5.751, 11.386], [10.14, 9.948, 14.551], [6.319, 1.878, 10.377], [9.83, 2.774, 5.831], [2.514, 5.866, 5.956], [5.71, 3.415, 8.304], [9.562, 5.931, 11.834], [0.56, 2.674, 11.178], [7.04, 8.724, 6.13], [8.052, 8.002, 12.531], [0.314, 2.212, 12.695], [8.46, 1.379, 8.312], [5.526, 3.208, 9.896], [9.555, 3.051, 14.812], [4.424, 7.41, 6.876], [7.127, 8.395, 11.258], [5.634, 8.903, 5.326], [5.72, 4.851, 12.307], [8.446, 6.455, 12.953], [9.16, 6.843, 7.669], [8.917, 5.226, 5.618], [3.2, 1.561, 9.978], [7.838, 7.569, 10.027], [3.354, 1.25, 6.808], [6.888, 8.104, 7.652], [6.892, 9.967, 10.926], [7.098, 3.296, 6.035], [4.581, 2.198, 6.296], [8.854, 0.055, 7.462], [4.197, 0.408, 10.609], [5.624, 0.838, 12.801], [1.863, 7.658, 7.753], [9.354, 9.212, 15.761], [5.639, 7.901, 11.485], [5.746, 0.6, 11.203], [8.114, 7.74, 5.384], [9.103, 1.567, 24.659], [6.528, 5.089, 18.551], [7.851, 6.526, 19.088], [6.294, 1.564, 24.71], [9.104, 5.069, 24.657], [10.487, 4.964, 20.149], [1.364, 3.316, 22.898], [3.859, 8.565, 24.66], [5.031, 8.864, 20.343], [8.04, 5.07, 21.093], [7.799, 10.083, 16.761], [10.398, 10.314, 24.286], [10.49, 8.404, 20.894], [6.458, 1.7, 19.326], [3.854, 1.572, 24.655], [5.001, 5.26, 17.146], [7.731, 1.566, 23.187], [5.455, 6.559, 19.505], [3.895, 6.815, 22.701], [5.368, 8.013, 14.831], [9.109, 8.567, 24.66], [10.311, 2.64, 19.267], [0.444, 0.514, 20.374], [3.851, 5.069, 24.661], [6.293, 5.065, 24.711], [3.888, 3.322, 22.701], [6.637, 8.292, 19.172], [5.148, 6.816, 24.286], [0.865, 4.15, 18.402], [2.482, 5.067, 23.185], [9.004, 3.385, 20.588], [9.37, 6.652, 20.356], [1.475, 7.892, 17.548], [6.614, 3.316, 22.897], [10.4, 6.816, 24.282], [5.203, 2.22, 17.88], [7.59, 5.204, 16.805], [2.713, 1.74, 21.115], [3.295, 0.253, 18.69], [9.14, 3.315, 22.703], [9.151, 6.715, 16.497], [0.144, 0.932, 18.12], [7.73, 5.066, 23.186], [3.763, 7.076, 20.471], [9.143, 10.314, 22.702], [1.044, 5.066, 24.708], [6.277, 10.364, 15.612], [3.688, 10.351, 20.566], [1.043, 1.565, 24.714], [6.3, 8.567, 24.712], [6.617, 10.315, 22.894], [5.143, 3.316, 24.284], [3.116, 5.016, 21.064], [8.051, 1.574, 20.934], [6.619, 6.817, 22.9], [5.151, 10.314, 24.285], [1.367, 10.316, 22.898], [3.893, 10.313, 22.703], [2.627, 8.676, 21.111], [9.143, 6.817, 22.7], [5.407, 3.857, 20.039], [2.486, 8.567, 23.186], [2.48, 1.566, 23.187], [1.041, 9.78, 17.709], [2.888, 3.379, 19.131], [1.37, 6.818, 22.892], [7.694, 8.156, 17.296], [10.394, 3.315, 24.286], [3.951, 0.511, 15.613], [7.735, 8.566, 23.188], [1.05, 8.564, 24.709], [1.44, 2.296, 17.379], [7.918, 8.561, 20.888], [6.766, 10.374, 18.62], [3.426, 1.567, 17.25], [9.084, 0.482, 13.772], [4.684, 9.102, 15.908], [2.647, 7.023, 18.898], [5.342, 3.599, 13.284], [7.7, 3.366, 18.866], [9.155, 9.955, 19.005], [6.853, 2.589, 15.507], [10.265, 7.157, 18.433], [5.131, 8.604, 17.532], [5.058, 1.487, 20.696], [0.648, 7.064, 15.923], [2.9, 8.471, 15.918], [0.544, 0.786, 15.046], [8.884, 6.455, 14.528], [8.905, 1.35, 17.137], [3.809, 3.287, 20.634], [1.913, 7.552, 14.053], [3.779, 3.116, 15.578], [1.4, 6.248, 12.72], [3.652, 4.843, 16.083], [9.627, 9.917, 20.712], [5.38, 1.916, 14.423], [3.397, 5.947, 14.792], [1.039, 4.195, 11.157], [8.429, 3.332, 16.389]]}, "structure_after_r2SCAN": {"cell_angstrom": [10.5, 10.5, 30.0], "elements": "Si O Si O O O O O O Si O O Si O O O Si O O O Si O O O Si O O O O O Si O Si Si Si Si Si Si O O O O O Si Si O O O Si O O Si O Si Si O O Si O Si O O O O Si O O O O O Si O O Hf O O O O O O O O Hf Hf O Hf O O Hf O O O O O O O O O Hf Hf Hf Hf Hf Hf Hf O Hf O O O O O Hf Hf Hf Hf O O O Hf O O O Hf O O O Hf O O O O O Hf Hf O O O O Hf O Hf O O O O Zr O Mo O O O O O O O O O O O O O Mo Zr O O Mo Mo Zr O O Zr", "tags": "0010100110000100011111110000010100001110001101101101011001100100011011102112212211121121212121122212121112211112112122112222112222121221121212211111111111111111111111111111", "positions_angstrom": [[4.132, 8.754, 5.988], [2.688, 8.373, 5.286], [10.187, 1.997, 13.974], [7.721, 10.191, 6.349], [0.627, 9.264, 13.489], [3.812, 10.216, 6.596], [1.936, 1.716, 6.107], [4.006, 3.078, 10.216], [3.342, 8.429, 12.583], [5.612, 3.394, 6.7], [0.353, 2.418, 8.196], [10.269, 0.332, 6.702], [8.254, 7.881, 8.524], [9.664, 2.695, 10.376], [8.756, 3.938, 7.959], [3.432, 5.638, 8.406], [9.342, 2.672, 8.79], [1.815, 1.742, 10.588], [4.477, 6.077, 12.009], [7.128, 5.802, 12.728], [4.205, 7.603, 11.501], [6.118, 4.692, 10.582], [10.143, 5.028, 16.845], [1.257, 6.443, 9.986], [0.407, 1.832, 6.658], [3.043, 1.366, 8.376], [9.001, 9.326, 8.506], [4.945, 4.82, 6.277], [0.233, 7.231, 5.608], [2.399, 5.444, 16.804], [9.237, 6.753, 6.046], [3.512, 7.696, 10.027], [8.638, 3.799, 6.332], [2.546, 6.866, 9.031], [3.883, 5.871, 6.851], [1.753, 7.31, 6.134], [0.694, 5.813, 11.385], [10.228, 10.153, 14.415], [6.451, 2.113, 10.429], [9.83, 2.774, 5.831], [2.514, 5.866, 5.956], [5.71, 3.415, 8.304], [9.616, 6.081, 11.771], [0.633, 2.709, 11.121], [7.04, 8.724, 6.13], [8.129, 8.229, 12.452], [0.458, 2.142, 12.618], [8.46, 1.379, 8.312], [5.572, 3.36, 9.883], [9.803, 3.368, 14.648], [4.424, 7.41, 6.876], [7.196, 8.585, 11.17], [5.634, 8.903, 5.326], [5.784, 5.116, 12.119], [8.506, 6.67, 12.833], [9.16, 6.843, 7.669], [8.917, 5.226, 5.618], [3.292, 1.644, 9.936], [7.832, 7.601, 10.031], [3.354, 1.25, 6.808], [6.888, 8.104, 7.652], [7.06, 10.156, 10.788], [7.098, 3.296, 6.035], [4.581, 2.198, 6.296], [8.854, 0.055, 7.462], [4.357, 0.526, 10.516], [5.756, 0.947, 12.707], [1.863, 7.658, 7.753], [9.554, 9.434, 15.681], [5.674, 8.208, 11.406], [5.89, 0.753, 11.106], [8.114, 7.74, 5.384], [9.361, 1.87, 24.303], [6.772, 5.398, 18.342], [8.145, 6.832, 18.772], [6.552, 1.868, 24.353], [9.362, 5.372, 24.301], [10.752, 5.206, 19.779], [1.622, 3.619, 22.542], [4.117, 8.868, 24.304], [5.247, 9.158, 20.03], [8.318, 5.33, 20.731], [7.887, 10.391, 16.491], [10.656, 10.617, 23.93], [10.711, 8.781, 20.526], [6.725, 2.01, 19.025], [4.112, 1.875, 24.299], [5.188, 5.629, 16.988], [7.989, 1.87, 22.83], [5.741, 6.864, 19.288], [4.153, 7.118, 22.344], [5.479, 8.436, 14.499], [9.368, 8.871, 24.304], [10.504, 2.837, 18.736], [0.6, 0.974, 20.362], [4.109, 5.372, 24.305], [6.551, 5.368, 24.354], [4.147, 3.626, 22.344], [6.882, 8.592, 18.91], [5.406, 7.119, 23.93], [1.07, 4.419, 17.992], [2.741, 5.37, 22.828], [9.324, 3.653, 20.19], [9.658, 6.973, 20.033], [1.695, 8.262, 17.274], [6.872, 3.619, 22.541], [10.659, 7.119, 23.926], [5.567, 2.595, 17.534], [7.709, 5.539, 16.561], [2.948, 2.054, 20.744], [3.667, 0.585, 18.329], [9.398, 3.618, 22.347], [9.311, 7.032, 16.32], [0.331, 1.272, 17.34], [7.989, 5.37, 22.83], [4.003, 7.396, 20.137], [9.401, 10.618, 22.346], [1.302, 5.37, 24.351], [6.378, 10.758, 15.375], [3.918, 10.649, 20.205], [1.302, 1.868, 24.357], [6.558, 8.871, 24.356], [6.875, 10.618, 22.538], [5.402, 3.62, 23.928], [3.337, 5.293, 20.703], [8.295, 1.867, 20.588], [6.877, 7.12, 22.543], [5.409, 10.618, 23.928], [1.625, 10.62, 22.542], [4.152, 10.616, 22.347], [2.852, 8.989, 20.761], [9.402, 7.121, 22.344], [5.681, 4.13, 19.761], [2.744, 8.87, 22.83], [2.738, 1.87, 22.831], [1.317, 10.153, 17.557], [3.206, 3.663, 18.726], [1.628, 7.121, 22.536], [7.824, 8.459, 17.05], [10.652, 3.618, 23.93], [4.054, 0.904, 15.356], [7.994, 8.87, 22.831], [1.309, 8.868, 24.353], [1.718, 2.676, 16.937], [8.157, 8.866, 20.552], [6.95, 10.664, 18.35], [3.716, 1.998, 17.0], [9.128, 0.725, 13.788], [4.797, 9.482, 15.614], [2.959, 7.409, 18.532], [5.381, 3.813, 12.996], [7.976, 3.676, 18.545], [9.448, 10.415, 18.61], [7.05, 3.013, 15.057], [10.523, 7.488, 18.178], [5.301, 8.93, 17.192], [5.292, 1.8, 20.365], [0.82, 7.39, 15.689], [3.009, 8.853, 15.639], [0.588, 1.011, 15.064], [8.992, 6.7, 14.386], [8.896, 1.68, 16.758], [4.049, 3.57, 20.282], [1.978, 7.815, 13.864], [4.026, 3.539, 15.366], [1.466, 6.369, 12.684], [3.88, 5.26, 15.865], [9.865, 10.324, 20.329], [5.512, 2.203, 14.172], [3.677, 6.384, 14.586], [1.035, 4.244, 11.236], [8.502, 3.692, 16.125]]}, "run_times": ["melt and quench of 2 cells with the learned potential PET-MAD, 64 runs (172 atoms): 2,144 to 6,633 s each on 4 vCPUs (AMD EPYC, Intel Xeon).", "r²SCAN relaxation, 127 runs (172 atoms): 118 to 975 s each on 16 vCPUs (AMD EPYC, Intel Xeon).", "HSE06 single point, 4 runs (172 atoms): 532 to 841 s each on 16 vCPUs (AMD EPYC)."]}